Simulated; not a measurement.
{"formula": "Zn4B6O13", "space_group": "I-43m", "property": "infrared spectrum", "method": {"name": "r²SCAN, from the harmonic vibrations at Γ and the Born charges", "program": "dft", "known_error": "In our tests of r²SCAN on 200 measured infrared and Raman lines of 41 crystals, half of the frequencies were within 1.6% and nine in ten within 7%, soft ones worst, but no intensity was compared with a measurement."}, "notes": ["By symmetry, the optical modes are 3A1 + 5E, seen in Raman spectra alone; 10T2, seen in both Raman and infrared spectra; and 2A2 + 7T1, seen in neither.", "Only a few kinds of bond are examined in naming a mode's motion, so it may also stretch others.", "The lines are at their harmonic, transverse frequencies. Stability away from Γ wasn't calculated. Intensities are areas, averaged over directions and for a mole of the formula as it's written. A relative one has the largest as 100, and is null where symmetry forbids the line. Only the main shares of the kinetic energy are given.", "The remaining notes are on the crystal's structure and ground state.", "The gap in r²SCAN is typically 20 to 30% too narrow, by our tests."], "values": {"infrared_active_lines": 10, "strongest_line_cm-1": 906, "its_intensity_km_per_mol": 12356, "total_intensity_km_per_mol": 19635, "highest_polar_longitudinal_frequency_cm-1": 1180, "lines": [{"frequency_cm-1": 137, "symmetry": "T1", "relative_intensity": null, "raman_active": false, "kinetic_energy": "Zn 84%"}, {"frequency_cm-1": 180, "symmetry": "T2", "relative_intensity": 0, "raman_active": true, "kinetic_energy": "Zn 88%"}, {"frequency_cm-1": 180, "symmetry": "E", "relative_intensity": null, "raman_active": true, "kinetic_energy": "Zn 98%"}, {"frequency_cm-1": 196, "symmetry": "T2", "relative_intensity": 6, "raman_active": true, "kinetic_energy": "O 56%, Zn 35%"}, {"frequency_cm-1": 253, "symmetry": "A1", "relative_intensity": null, "raman_active": true, "kinetic_energy": "Zn 92%"}, {"frequency_cm-1": 277, "symmetry": "T2", "relative_intensity": 2, "raman_active": true, "kinetic_energy": "O 82%"}, {"frequency_cm-1": 288, "symmetry": "T1", "relative_intensity": null, "raman_active": false, "kinetic_energy": "O 83%"}, {"frequency_cm-1": 415, "symmetry": "E", "relative_intensity": null, "raman_active": true, "kinetic_energy": "O 91%"}, {"frequency_cm-1": 419, "symmetry": "A2", "relative_intensity": null, "raman_active": false, "kinetic_energy": "O 57%, B 43%"}, {"frequency_cm-1": 422, "symmetry": "A1", "relative_intensity": null, "raman_active": true, "kinetic_energy": "O 94%"}, {"frequency_cm-1": 450, "symmetry": "T1", "relative_intensity": null, "raman_active": false, "kinetic_energy": "O 75%, B 20%"}, {"frequency_cm-1": 465, "symmetry": "T2", "relative_intensity": 0, "raman_active": true, "kinetic_energy": "O 87%"}, {"frequency_cm-1": 470, "symmetry": "T2", "relative_intensity": 9, "raman_active": true, "kinetic_energy": "O 93%"}, {"frequency_cm-1": 652, "symmetry": "T2", "relative_intensity": 0, "raman_active": true, "kinetic_energy": "O 78%, B 19%"}, {"frequency_cm-1": 663, "symmetry": "T1", "relative_intensity": null, "raman_active": false, "kinetic_energy": "O 57%, B 42%"}, {"frequency_cm-1": 716, "symmetry": "T2", "relative_intensity": 15, "raman_active": true, "kinetic_energy": "O 68%, B 31%"}, {"frequency_cm-1": 724, "symmetry": "E", "relative_intensity": null, "raman_active": true, "kinetic_energy": "O 99%"}, {"frequency_cm-1": 735, "symmetry": "A1", "relative_intensity": null, "raman_active": true, "kinetic_energy": "O 98%"}, {"frequency_cm-1": 800, "symmetry": "T1", "relative_intensity": null, "raman_active": false, "kinetic_energy": "O 69%, B 31%"}, {"frequency_cm-1": 840, "symmetry": "E", "relative_intensity": null, "raman_active": true, "kinetic_energy": "O 58%, B 42%"}, {"frequency_cm-1": 886, "symmetry": "A2", "relative_intensity": null, "raman_active": false, "kinetic_energy": "B 57%, O 43%", "motion": "stretches B–O"}, {"frequency_cm-1": 906, "symmetry": "T2", "relative_intensity": 100, "raman_active": true, "kinetic_energy": "B 51%, O 49%", "motion": "stretches B–O"}, {"frequency_cm-1": 915, "symmetry": "T1", "relative_intensity": null, "raman_active": false, "kinetic_energy": "B 50%, O 50%", "motion": "stretches B–O"}, {"frequency_cm-1": 1039, "symmetry": "T2", "relative_intensity": 3, "raman_active": true, "kinetic_energy": "B 84%, O 16%", "motion": "stretches B–O"}, {"frequency_cm-1": 1071, "symmetry": "T2", "relative_intensity": 23, "raman_active": true, "kinetic_energy": "B 80%, O 20%", "motion": "stretches B–O"}, {"frequency_cm-1": 1073, "symmetry": "T1", "relative_intensity": null, "raman_active": false, "kinetic_energy": "O 52%, B 47%", "motion": "stretches B–O"}, {"frequency_cm-1": 1085, "symmetry": "E", "relative_intensity": null, "raman_active": true, "kinetic_energy": "O 51%, B 49%", "motion": "stretches B–O"}]}, "structure": {"cell": {"a": 7.462}, "sites": [["Zn", "8c", 0.1527, 0.1527, 0.1527], ["B", "12d", 0.25, 0.5, 0], ["O", "2a", 0, 0, 0], ["O", "24g", 0.14, 0.14, 0.4151]], "relaxed_in": "r²SCAN", "starting_structure": "a measured one from the Crystallography Open Database"}, "ground_state": {"method": "r²SCAN", "program": "dft", "energy_above_hull_meV_per_atom": 0, "magnetic_order": "none"}, "notes_on_the_results": {"notes": ["The Born charges, as means over directions and each element's atoms, are 2.13 for Zn, 2.51 for B and −1.82 for O. A line's dipole needn't follow from the mean Born charges, since their principal values run from −2.53 to −1.13 for O. A flat surface's strongest phonon polariton, at which the permittivity is −1, lies at 1140 cm⁻¹."]}, "run_times": {"this_property": ["r²SCAN DFPT Γ-point phonons, permittivity and Born charges with their ground state (23 atoms, 4×4×4 k-mesh, further k-points of its own for the field's response): 81 s on 4 vCPUs (AMD EPYC 9R45)."]}}